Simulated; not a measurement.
{"formula": "MnNi3Al2", "space_group": "P-3m1", "property": "surface energy and work function", "of": {"face": "(0 0 0 1)", "terminations": ["Al, with Ni at 0.79 Å beneath it as cut", "Ni, with Al at 0.86 Å beneath it as cut"]}, "method": {"name": "r²SCAN on a slab", "program": "dft", "known_error": "In our r²SCAN tests on four faces of Fe and Ni, work functions were 0.25 to 1.0 eV too low, and Fe's mean surface energy matched measurement; other magnets' are untested."}, "notes": ["The slab was started in the crystal's magnetic order, and no other was tried at the face.", "The surface stress is rough: in our test on one face of a metal, it went from 0.8 to 1.9 N/m with the mesh and the thickness.", "The moments are sizes, for each element's outermost atoms, however deep those lie. Each is within a sphere whose radius is about 0.4 of its atom's shortest bond, so a change in that bond at the face changes the value by that alone.", "The cut breaks 35.1 Ni–Al (2.49 to 2.50 Å), 21.1 Al–Al (2.90 Å), 21.1 Ni–Ni (2.86 Å) and 7.0 Mn–Ni (2.50 Å) bonds per nm², for the two new faces together.", "The slab's two sides differ, so its energy and stress are their means, and any pair of numbers is in the order of the terminations.", "The slab is bare and stoichiometric. A learned potential (PET-OMat) chose its cut and starting positions, from which r²SCAN relaxed it, with its middle held. A reconstruction may have been missed, and no other thickness was tried.", "The remaining notes are on the crystal's structure and ground state.", "r²SCAN can give a metal moments that are too large, or that the real one lacks, and can choose the wrong order."], "structure": {"cell": {"a": 4.056, "c": 5.006}, "sites": [["Mn", "1a", 0, 0, 0], ["Ni", "1b", 0, 0, 0.5], ["Ni", "2d", "1/3", "2/3", 0.1705], ["Al", "2d", "1/3", "2/3", 0.6708]], "relaxed_in": "r²SCAN", "starting_structure": "a calculated one from the Alexandria database", "slab": {"atoms": 24, "thickness_A": 20.0, "surface_cell": {"a": 4.06, "b": 4.06, "gamma": 120.0}}}, "values": {"mean_surface_energy_J_per_m2": 2.18, "work_function_eV": [3.99, 4.09], "mean_tensile_surface_stress_averaged_over_directions_N_per_m": 1.1, "outer_atoms_move_out_from_slab_middle_A": [{"Al": -0.17}, {"Ni": -0.25}], "moment_within_spheres_of_topmost_atoms_μB": [{"Ni": 0.48, "Mn": 3.43}, {"Ni": 0.28, "Mn": 3.42}], "their_moment_within_spheres_in_the_crystal_μB": [{"Ni": 0.55, "Mn": 3.61}, {"Ni": 0.0, "Mn": 3.61}]}, "ground_state": {"method": "r²SCAN", "program": "dft", "energy_above_hull_meV_per_atom": 10, "magnetic_order": "antiferromagnetic"}, "notes_on_the_results": {"notes": ["Another cut of this face gives 2.12 J/m²."]}, "run_times": {"this_property": ["The learned potential PET-OMat, first guess at the structure, which DFT may not use (12 atoms): 6 s on 4 vCPUs (AMD EPYC).", "The learned potential PET-OMat, screening and relaxations of candidate slabs, 4 runs: from 28 s (at most 96 atoms, 1 face) to 2.7 min (at most 96 atoms, 12 faces) on 16 vCPUs (AMD EPYC), summing to 4.4 min.", "r²SCAN relaxation in a fixed cell, 4 runs (spin-polarised, cell with vacuum): from 23 s (24 atoms, 81 k-points, 5 steps) to 4.3 min (48 atoms, 54 k-points, 5 steps) on 16 vCPUs, summing to 8.3 min.", "r²SCAN single point, 8 runs (spin-polarised): from 44 s (12 atoms, 1,372 k-points) to 5.7 min (48 atoms, 112 k-points, cell with vacuum) on 16 vCPUs, summing to 19 min.", "Together these used 8.5 vCPU-hours.", "These runs were for 4 cuts of its faces together."]}}